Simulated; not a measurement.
{"formula": "Na2SiO3", "space_group": "Cmc2_1", "property": "an error bar on a formation energy", "method": {"name": "BEEF-vdW's ensemble, starting from the crystal as relaxed in r²SCAN", "program": "VASP 6.6.1", "settings": {"compare": "elements"}, "run_in": "BEEF-vdW", "as_run": ["Energies in BEEF-vdW, by VASP. Each spread is one standard deviation over its ensemble of functionals, with the structures and densities held.", "The crystal was relaxed again in BEEF-vdW, and its volume grew by 4.6%."], "by_quantity": ["formation energy: BEEF-vdW, with its ensemble's spread"], "in_general": "The crystal, its elements and competing phases are relaxed in BEEF-vdW, which has an ensemble of variants (Wellendorff et al., 2012). All variants are GGAs with the same dispersion, so their spread misses shared errors. Of our 124 nonmagnetic compounds, 65% had a measured enthalpy within one spread. BEEF-vdW's formation enthalpies averaged 0.18 eV per atom too shallow for insulators, 0.12 for carbides, nitrides and borides, and about right for intermetallics. VASP gives the energies, their parts, forces and stresses, and ASE makes the ensemble's members from the parts. Our own scripts step the structures to their minima, take differences between phases, and work out the members' spread and shares."}, "notes": ["Energies in BEEF-vdW, by VASP. Each spread is one standard deviation over its ensemble of functionals, with the structures and densities held.", "It wasn't set against any competing phase."], "structure": {"cell": {"a": 10.514, "b": 6.064, "c": 4.795}, "sites": [["Na", "8b", 0.1654, 0.1616, 0], ["Si", "4a", 0, 0.3418, 0.4611], ["O", "4a", 0, 0.4138, 0.1223], ["O", "8b", 0.1299, 0.2116, 0.5179]], "relaxed_in": "r²SCAN", "starting_structure": "a measured one from the Crystallography Open Database"}, "values": {"formation_energy_in_BEEF-vdW_in_eV_per_atom": -2.386, "spread_of_the_formation_energy_over_BEEF-vdW's_ensemble_in_eV_per_atom": 0.221}, "notes_on_the_results": {"notes": ["The crystal was relaxed again in BEEF-vdW, and its volume grew by 4.6%.", "Formation energy: −2.386 eV per atom, with a spread of 0.221, from bcc Na (space group Im-3m), Si (space group Fd-3m) and O₂ molecules."], "on_the_method": {"uncertainty_of_the_calculation": {"formation energy": "0.22 eV per atom"}}}, "run_times": {"this_calculation": ["VASP, BEEF-vdW single point, 2 runs (12 atoms): 35 s (36 k-points, light settings) and 65 s (120 k-points) on 16 vCPUs (AMD EPYC).", "The learned potential PET-OMat, finite-difference Hessian to precondition DFT's relaxation (12 atoms): 16 s on 4 vCPUs (AMD EPYC).", "VASP, BEEF-vdW relaxation (12 atoms, 36 k-points, 4 steps): 2.5 min on 16 vCPUs (AMD EPYC).", "VASP, BEEF-vdW single point with its error ensemble, 4 runs: from 9 s (1 atom, 15×15×15 k-mesh) to 4.4 min (2 atoms, 1 k-point, spin-polarised) on 16 vCPUs, summing to 5.9 min.", "Together these used 2.7 vCPU-hours."]}}